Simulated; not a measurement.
{"formula": "RaNiF4", "space_group": "Cmc2_1", "property": "effective masses", "method": {"name": "r²SCAN+U without spin–orbit coupling or phonons, as the bare bands' conductivity masses, averaged over each edge's carriers at 300 K", "program": "The DFT code and BoltzTraP2 26.3.1"}, "notes": ["A carrier's mass is the harmonic mean over directions.", "The distance to the next band is the least at one k-point, among the states within 0.1 eV of the edge.", "Spin–orbit coupling on its heavy atoms can change the masses markedly.", "The moments are held in their order, which a real crystal may have lost at 300 K. Another order, even of nearly the same energy, can halve or double a heavy mass.", "Values are capped at 50 mₑ. A heavier mass is only rough, and the interpolation's noise can make it far too light.", "These masses can depend strongly on the U, and with the same U two codes differed by a quarter in one of our tests. Real carriers in such a crystal may hop as small polarons, which are left out.", "The remaining notes are on the crystal's structure and ground state.", "Nearly all the compounds of Ra from which the hull is built are copies of like elements' compounds, so a missing competing phase is likelier than usual.", "In our tests on five chlorides and bromides, the gap in r²SCAN with a U was up to 1.5 eV too narrow. We have tested no fluoride, whose gap may be several eV too narrow.", "r²SCAN+U can choose the wrong magnetic order, or give one to a crystal that really has none."], "caution": "Some of these results are doubtful; see the notes after them.", "structure": {"cell": {"a": 4.239, "b": 14.395, "c": 5.881}, "sites": [["Ra", "4a", 0, 0.1381, 0], ["Ni", "4a", 0, 0.4077, 0.012], ["F", "4a", 0, 0.0827, 0.5117], ["F", "4a", 0, 0.3077, 0.2362], ["F", "4a", 0, 0.3179, 0.7648], ["F", "4a", 0, 0.491, 0.2838]], "relaxed_in": "r²SCAN+U (U = 2.4 eV on Ni)", "starting_structure": "a guess, made by putting other elements into another crystal's structure, with its cell estimated from like compounds, by learned potentials and a fit to DFT's volumes"}, "values": {"electron_mass_mₑ": 11, "electron_masses_by_direction_mₑ": {"along a": 5.9, "along c": 10, "along b": "over 50"}, "electron_density_of_states_mass_mₑ": 10, "effective_density_of_conduction_states_at_300_K_per_cm3": 7.9e+20, "distance_to_the_next_conduction_band_of_its_spin_eV": 0.01, "hole_mass_mₑ": 21, "hole_masses_by_direction_mₑ": {"along c": 8.0, "along b": "over 50", "along a": "over 50"}, "hole_density_of_states_mass_mₑ": 17, "effective_density_of_valence_states_at_300_K_per_cm3": 1.7e+21, "distance_to_the_next_valence_band_of_its_spin_eV": 0.0}, "ground_state": {"method": "r²SCAN+U", "program": "dft", "energy_above_hull_meV_per_atom": 4, "magnetic_order": "antiferromagnetic"}, "notes_on_the_results": {"notes": ["Electrons: 5.93 mₑ along a, 10.2 along c and 220 along b, with a harmonic mean of 11.1. Their density-of-states mass, with all bands and valleys, is 9.96 mₑ. At the edge's own wavevector, the next band of its spin lies 0.18 eV higher. Among the states within 0.1 eV of the edge, that vertical distance falls to about 0.01 eV.", "Holes: 7.99 mₑ along c, 120 along b and 170 along a, with a harmonic mean of 21.5. Their density-of-states mass, with all bands and valleys, is 16.5 mₑ. At the edge's own wavevector, the next band of its spin lies 0.05 eV lower. Among the states within 0.1 eV of the edge, that vertical distance falls to zero.", "The magnetic cell is twice as large as the crystal's primitive cell. That folds the bands, so the next band can be the same one, brought from another wavevector.", "The remaining notes are on the crystal's structure and ground state.", "The crystal's relaxation moved far from the starting structure."], "on_the_method": {"known_error": "We have no test on magnets or on bands as narrow as its electrons' and holes', whose masses depend strongly on the functional and the U, and whose real carriers often hop as small polarons."}}, "run_times": {"this_property": ["r²SCAN+U single point with band energies, 5 runs (24 atoms, 120 k-points, spin-polarised): from 90 s (bands at 1 k-point) to 9.0 min (bands at 320 k-points) on 16 vCPUs (Intel Xeon), summing to 29 min.", "BoltzTraP2, band interpolation and Boltzmann transport (24 atoms, 24 bands, 217 irreducible k-points): 5 s on 4 vCPUs (AMD EPYC).", "Together these used 7.9 vCPU-hours."]}}